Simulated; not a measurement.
{"formula": "Rb3K2AuBi2", "space_group": "R-3m", "property": "lattice thermal conductivity", "of": {"temperature_K": 300}, "method": {"name": "the phonons' Boltzmann equation with three-phonon, four-phonon and isotope scattering, and wave-like tunnelling between branches, on forces from r²SCAN+rVV10", "program": "The DFT code, phono3py 4.13 and FourPhonon 1.3, with our own scripts for the force constants", "known_error": "In our tests near 300 K, some in PBEsol, crystals that were too anharmonic for this method or had imaginary modes came out at 0.3 to 4 times the measured value."}, "notes": ["Rb and K are ordered here on sites with like surroundings, over which a real sample may mix them at random. The conductivity is the ordered model's. Scattering by disorder is left out, so the disordered alloy's may be several times lower, above all where it mixes unlike masses.", "An element's sites are numbered in the order in which the structure lists them.", "Wavevectors q are in the reciprocal axes of the conventional cell.", "The vibrations are calculated without spin–orbit coupling, which can shift them with such heavy atoms.", "The remaining notes are on the crystal's structure and ground state.", "The ground state's two gaps alone don't show whether spin–orbit coupling has inverted the bands.", "Without spin–orbit coupling, the gap in r²SCAN+rVV10 of a compound of Pb, Bi or Po can be far wider than the real one, as it is in PbTe and Bi₂Te₃.", "With spin–orbit coupling a gap in r²SCAN+rVV10 is usually too narrow, unless the bands are inverted, so it needn't be nearer the real one than the gap without."], "caution": "Some of these results are doubtful; see the notes after them.", "structure": {"cell": {"a": 6.095, "c": 29.401}, "sites": [["Rb", "3a", 0, 0, 0], ["Rb", "6c", 0, 0, 0.1366], ["K", "6c", 0, 0, 0.2835], ["Au", "3b", 0, 0, 0.5], ["Bi", "6c", 0, 0, 0.407]], "relaxed_in": "r²SCAN+rVV10", "starting_structure": "a guess, made by putting other elements into another crystal's structure, and relaxing or resizing it with learned potentials"}, "values": {"conductivity_W_per_m_K": null}, "ground_state": {"method": "r²SCAN+rVV10", "program": "dft", "energy_above_hull_meV_per_atom": 0, "magnetic_order": "none"}, "notes_on_the_results": {"notes": ["The conductivity isn't settled, since in displacements as large as thermal motion's at 300 K the cubic forces are 32.0% of the harmonic ones, and we trust force constants of the lattice at rest only up to 30%. Its phonons' widths are on average 5.2% of their frequencies. The fitted force constants give no imaginary phonon.", "The solution itself came to 0.41 W/(m K), as a mean over directions. That and the figures below may be far off, and count as no values. In our tests, crystals that were too anharmonic mostly came out at 0.4 to 0.9 times their measured conductivities, but CuI at 4 times. The force constants were fitted to the forces in 108 randomly displaced supercells, with Born charges found by perturbation theory with r²SCAN.", "By direction, the solution came to 0.40 W/(m K) in the plane of a and b, and 0.42 along c.", "The heat capacity is 1.04 MJ/(m³ K). In displacements as large as classical thermal motion's, the cubic forces are 32% of the harmonic ones. The strongest bonds set that figure, which says little of a loosely held atom. Over all the modes, most of which carry little heat, the phonons' widths are on average 5.2% of their frequencies. Four-phonon collisions make 14% of the scattering of those that carry the heat.", "Half of the heat is carried by phonons below 22 cm⁻¹, and nine tenths below 48, in a spectrum that reaches 151 and whose widest gap runs from 128 to 143. Half is carried by free paths of over 7.8 nm, in modes that hold 1.3% of the heat capacity. Half is carried by phonons that are faster than 1.3 km/s, and half by those that live longer than 5.6 ps. These medians follow whichever modes still carry the heat, so more scattering can raise them.", "By frequency, in steps of 10 cm⁻¹ from zero, the shares of the heat are 7, 35, 29, 12, 7, 4 and 1%, with 4% above 70. By branch, counted from the lowest at each wavevector, the first 6 carry 22, 27, 24, 6, 5 and 1%, and the other 18 together 14%.", "These are the 8 modes with the largest shares of the heat on this mesh of 1,521 wavevectors, each with its number of equivalent wavevectors, its frequency, speed and lifetime, and their joint share: branch 3 at q = (1/13, 0, 0), ×6, 12 cm⁻¹, 2.5 km/s, 25 ps, 4.7%; branch 2 at q = (1/13, 0, 1/3), ×6, 11 cm⁻¹, 2.0 km/s, 33 ps, 3.2%; branch 3 at q = (0, 0, 1/3), ×2, 11 cm⁻¹, 2.8 km/s, 38 ps, 2.4%; branch 2 at q = (0, 1/13, 1/3), ×6, 11 cm⁻¹, 1.8 km/s, 27 ps, 2.1%; branch 2 at q = (1/13, 0, 0), ×6, 7 cm⁻¹, 1.4 km/s, 32 ps, 2.0%; branch 3 at q = (0, 1/13, 1/3), ×6, 13 cm⁻¹, 2.0 km/s, 18 ps, 1.8%; branch 3 at q = (1/13, 1/13, 1/3), ×12, 21 cm⁻¹, 2.2 km/s, 7.9 ps, 1.5%; branch 3 at q = (1/13, 0, 1/3), ×6, 14 cm⁻¹, 2.2 km/s, 12 ps, 1.5%. The modes nearest Γ also stand for the longer waves that the mesh misses, so their shares, and those of the lowest frequencies, depend on the mesh.", "It would be 15% higher without four-phonon scattering, the same with one isotope of each element, and the same by relaxation times, which treat every collision as resisting the flow. Tunnelling between modes gives 18% of it, or 0.07 W/(m K), which is left out of the shares of the heat above. Our own correction for the longest sound waves, which phono3py's mesh samples poorly, gives 8% of the conductivity. In grains of 100 nm, whose walls scatter every phonon, it is 0.36 W/(m K), or 88% as much. That includes 0.07 W/(m K) of tunnelling, which was calculated again with the walls' scattering added to the modes' widths. Of the heat in those grains, tunnelling aside, half is carried below 24 cm⁻¹ and nine tenths below 51, and the lowest three branches carry 69%. Tunnelling isn't calculated again for the mean values without four-phonon scattering and with one isotope of each element, but is held at 0.07 W/(m K).", "By the fitted force constants, the lowest optical mode at Γ is 30 cm⁻¹, moving the atoms mostly perpendicular to c, with 86% of its kinetic energy on Bi; and the lowest mode of the waves that double the cell, at q = (0, 0, 3/2), is 11 cm⁻¹, moving the atoms mostly perpendicular to c, with 67% of its kinetic energy on Bi, 20% on Rb (17% on Rb1) and 13% on K. Under 40 cm⁻¹ the fit can be off by tens of cm⁻¹, and can hide a weak instability. A mode can be low because its atoms are heavy, so these shares needn't show which atom is held most loosely.", "At 300 K its phonons are strongly damped. Heat then also shifts their frequencies, which is left out, and can change the value by a third or more.", "A separate calculation of its harmonic spectrum, by frozen waves, found no imaginary mode at its own wavevectors."]}, "run_times": {"this_property": ["Drawing of randomly displaced supercells: 1 s on 4 vCPUs (AMD EPYC).", "r²SCAN+rVV10 single point, 106 runs: from 7 s (32 atoms, 6 k-points) to 42 s (24 atoms, 3×3×3 k-mesh) on 16 vCPUs, summing to 34 min.", "r²SCAN+rVV10 single point, 6 runs (24 atoms, 6 k-points): 15 to 33 s each on 4 vCPUs (Intel Xeon), summing to 1.9 min.", "r²SCAN DFPT permittivity and Born charges with their ground state (8 atoms, 108 k-points, further k-points of its own for the field's response): 43 s on 16 vCPUs (Intel Xeon).", "phono3py and FourPhonon, phonon Boltzmann transport with three-phonon scattering and randomly sampled four-phonon processes, after a fit of force constants to given forces (8 atoms, 1,521 three-phonon q-points): 3.4 min on 16 vCPUs (AMD EPYC).", "Together these used 10 vCPU-hours."]}}